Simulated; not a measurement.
{"formula": "Na2In2B2P4O16(OH)2", "space_group": "P2_1/c", "property": "effective masses", "method": {"name": "r²SCAN without spin–orbit coupling or phonons, as the bare bands' conductivity masses, averaged over each edge's carriers at 300 K", "program": "The DFT code and BoltzTraP2 26.3.1", "known_error": "We have no test on bands as narrow as its holes', whose masses depend strongly on the functional, and whose real carriers often hop as small polarons, while in our tests the electrons' masses of 12 semiconductors were 8% off HSE06's."}, "notes": ["A carrier's mass is the harmonic mean over directions.", "The distance to the next band is the least at one k-point, among the states within 0.1 eV of the edge.", "Coordinates of k are in the reciprocal axes of the conventional cell.", "The remaining notes are on the crystal's structure and ground state.", "The gap in r²SCAN is typically 20 to 30% too narrow, by our tests."], "caution": "Some of these results are doubtful; see the notes after them.", "structure": {"cell": {"a": 5.156, "b": 16.977, "c": 9.001, "beta": 121.87}, "sites": [["Na", "4e", 0.0162, 0.1685, 0.1583], ["In", "4e", 0.4883, 0.6594, 0.8096], ["H", "4e", 0.6297, 0.4914, 0.1559], ["B", "4e", 0.3534, 0.5237, 0.2435], ["P", "4e", 0.2451, 0.6684, 0.0875], ["P", "4e", 0.2604, 0.0901, 0.9239], ["O", "4e", 0.0164, 0.6392, 0.6271], ["O", "4e", 0.0489, 0.1991, 0.5724], ["O", "4e", 0.1581, 0.5873, 0.1318], ["O", "4e", 0.1638, 0.0197, 0.7923], ["O", "4e", 0.3593, 0.7201, 0.2492], ["O", "4e", 0.3616, 0.0558, 0.107], ["O", "4e", 0.4496, 0.0291, 0.6506], ["O", "4e", 0.5012, 0.658, 0.0497], ["O", "4e", 0.52, 0.1346, 0.9287]], "relaxed_in": "r²SCAN", "starting_structure": "a calculated one from the Materials Project"}, "values": {"electron_mass_mₑ": 0.6, "electron_masses_by_direction_mₑ": {"at 5° from [10−1]": 0.54, "along b": 0.63, "at 26° from the normal to the bc plane": 0.64}, "electron_density_of_states_mass_mₑ": 0.59, "effective_density_of_conduction_states_at_300_K_per_cm3": 1.1e+19, "conduction_bottom_at": "Γ", "distance_to_the_next_conduction_band_eV": 0.26, "hole_mass_mₑ": 7.6, "hole_masses_by_direction_mₑ": {"at 11° from a": 5.4, "at 11° from the normal to the ab plane": 8.0, "along b": 12}, "hole_density_of_states_mass_mₑ": 9.4, "effective_density_of_valence_states_at_300_K_per_cm3": 7.2e+20, "valence_top_at": "near k = (0.43, 0, −0.37)", "distance_to_the_next_valence_band_eV": 0.0}, "ground_state": {"method": "r²SCAN", "program": "dft", "energy_above_hull_meV_per_atom": 0, "magnetic_order": "none"}, "notes_on_the_results": {"notes": ["A check of the slopes at some points suggests that the interpolation makes the holes about 8% too heavy."]}, "run_times": {"this_property": ["r²SCAN single point with band energies, 7 runs (60 atoms, 18 k-points): from 9 s (bands at 1 k-point) to 2.8 min (bands at 320 k-points) on 16 vCPUs (Intel Xeon), summing to 11 min.", "BoltzTraP2, band interpolation and Boltzmann transport (60 atoms, 16 bands, 561 irreducible k-points): 18 s on 4 vCPUs (AMD EPYC).", "Together these used 3.0 vCPU-hours."]}}